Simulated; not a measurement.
{"formula": "Ca3AgHf3F20", "space_group": "P6_3/m", "property": "orbital make-up of the electronic states", "method": {"name": "r²SCAN, with Löwdin's projections of the states", "program": "our DFT code", "known_error": "In our tests on 61 crystals, our DFT code and VASP agreed within 0.05 eV on a centre and 1 point on a share nine times in ten, but another choice of orbitals often changes a share by 10 to 60% of itself, and typically moves a centre by 0.1 eV, or by 0.3 for an early metal's d and 0.7 for a metal's p."}, "notes": ["Our DFT code projects the states on free atoms' orbitals, made orthogonal by Löwdin's method, and our own script averages over energy, so counts and shares are approximate.", "A shell's centre is the mean energy of the middle 80% of its filled states, over all its element's atoms, and its marks are the means around their 10% and 90% points. Its count includes its share of the bonds, so a formally empty shell has one too.", "What a shell has below the lowest energy that is counted, as in the 2s bands of N, O and F, is left out, so its count can be short.", "Energies are from the valence-band top, and states are counted down to −12 eV. A shell may have gaps between its marks, so its centre is a mean and needn't be a level. Weight in a distant band can pull a mark far out, and the centre too.", "The shares of the highest filled and the lowest empty state are means over any states that are degenerate with them. Those within 0.3 eV can differ, since a flatter band nearby can outweigh that state.", "The rest of the states lies in shells that aren't named, such as most elements' outer s, or in no orbital, as between the atoms. Most metals' empty p shells aren't projected on, so their neighbours' counts and shares take in part of that weight.", "The empty d shell of Ca is projected on for the shares, and not for the counts.", "The d shell of Ca is wide enough to take in part of the neighbours' states, so its weight in the filled states can be too high.", "These states are calculated without spin–orbit coupling, which would split Hf 5d.", "The remaining notes are on the crystal's structure and ground state.", "r²SCAN can choose the wrong magnetic order, or give one to a crystal that really has none."], "caution": "The crystal's structure or ground state is in some doubt; see the notes after the results.", "values": {"filled_shells": {"Ag 4d": {"electrons_per_atom": 9.3, "centre_eV": -1.63, "lower_mark_eV": -3.9, "upper_mark_eV": -0.3}, "Hf 5d": {"electrons_per_atom": 1.4, "centre_eV": -3.82, "lower_mark_eV": -4.8, "upper_mark_eV": -2.8}, "F 2p": {"electrons_per_atom": 5.6, "centre_eV": -2.62, "lower_mark_eV": -4.3, "upper_mark_eV": -1.4}}, "shares_within_0.3_eV_of_the_valence_band_top_percent": {"Ag 4d": 56, "F 2p": 42, "the rest": 2}, "shares_within_0.3_eV_of_the_conduction_band_bottom_percent": {"Ag 4d": 60, "F 2p": 36, "the rest": 4}, "shares_of_the_highest_filled_state_percent": {"Ag 4d": 49, "F 2p": 48, "the rest": 2}, "shares_of_the_lowest_empty_state_percent": {"Ag 4d": 63, "F 2p": 33, "the rest": 3}}, "structure": {"cell": {"a": 10.592, "c": 8.427}, "sites": [["Ag", "2a", 0, 0, 0.25], ["Ca", "6h", 0.1641, 0.4334, 0.25], ["Hf", "6h", 0.4154, 0.2775, 0.25], ["F", "2b", 0, 0, 0], ["F", "2c", "1/3", "2/3", 0.25], ["F", "6h", 0.0331, 0.7998, 0.25], ["F", "6h", 0.0589, 0.5873, 0.25], ["F", "6h", 0.2823, 0.0575, 0.25], ["F", "6h", 0.5507, 0.1845, 0.25], ["F", "12i", 0.1446, 0.4259, 0.5143]], "relaxed_in": "r²SCAN", "starting_structure": "a calculated one from the Materials Project"}, "ground_state": {"method": "r²SCAN", "program": "our DFT code", "energy_above_hull_meV_per_atom": 13, "magnetic_order": "antiferromagnetic"}, "notes_on_the_results": {"notes": ["The remaining notes are on the crystal's structure and ground state.", "Without a U, the gap in r²SCAN of a compound with moments on an open d shell can be several times too narrow."]}, "run_times": {"this_property": ["Our DFT code, r²SCAN single point with density of states, 2 runs (54 atoms, 3×3×3 k-mesh, 252-point k-mesh for the density of states, spin-polarised): 11 to 13 min each on 16 vCPUs (Intel Xeon).", "Of these, the runs added for the analysis of the shells (methods run: r²SCAN) used 3.5 vCPU-hours.", "Of these, the runs added for the analysis of the band edges (methods run: r²SCAN) used 2.8 vCPU-hours.", "A calculation may also rest on runs that weren't added for it."]}}